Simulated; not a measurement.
{"series": "on amorphous SiO₂ with 4.1 OH per nm²: MMe₃ binds at O–H and loses Me as CH₄", "what_changes": "the central atom M", "about": "These values are gathered from the members' own records, and the series may have further members that aren't given here. A pair of members is compared in the methods that have both. The methods disagree on it if two put it in opposite orders, each by more than any stated margin, and it's otherwise too close to tell if one is within that margin. Signs are counted likewise. A percentage is null where the mean size is within the margin. Agreement between methods doesn't show that they're right.", "quantities": [{"quantity": "the barrier from the lowest earlier minimum on the surface to the saddle, in eV", "methods_and_checks": ["Plane-wave PAW DFT on slabs in VASP 6.6.1, with no zero-point terms. A learned potential proposed the structures, r²SCAN+rVV10 converged them, and any other method is a single point on those. This sort of step missed our check against measurements. Against 4 measured apparent activation energies, of silanes with silica's OH and of water with Al–CH₃, with zero-point terms added, r²SCAN+rVV10 was off by 0.27 eV on average (31% of their mean size), and too low in 2. On the same structures the error was 0.26 eV (30%) in HSE06-D3(BJ), 0.28 eV (33%) in rev-vdW-DF2, 0.48 eV (56%) in RPBE. Of 5 differences over 0.3 eV between those cases, r²SCAN+rVV10 had the right sign in 3, and was off by 0.45 eV (55%) on average. One reference was measured in supercritical CO₂, and one is our slope through two measured rates. No barrier of a metal precursor, or on a nitride, was checked. As a rough test of energies, one molecule's ligand exchanges in r²SCAN+rVV10 released this share of a whole cycle's measured heat, which includes the film's condensation: 72% for Al₂O₃. These checks, and any counts of repeated searches, are from calculations in our DFT code, another code. On our DFT code's structures for 81 cases, VASP's barriers and energies differed from that code's by a mean 0.016 eV in r²SCAN+rVV10 (1.4% of their mean size), by 0.009 eV or less in HSE06-D3(BJ) and RPBE (under 1%), and by 0.031 eV in rev-vdW-DF2 (3%). In the 38 quickest of 64 cases that were repeated whole, r²SCAN+rVV10's values differed by a median 0.013 eV (1%). But three of those searches ended with another path or site, and had values up to fourfold, or 1.5 eV, apart. RPBE has no dispersion term, so can put a state that dispersion binds, as it does a large adsorbed molecule, far too high. The methods' agreement is therefore also counted without it. A value “on a cluster” is a hybrid's on the slab, corrected to the named method on a cluster that is cut from it, and so isn't independent of that hybrid's."], "members": [{"member": "Al (monomer)", "note": "It lies at whichever site of one amorphous patch its own search chose, so a difference from another member can be that of their sites.", "r²SCAN+rVV10": 0.22, "CCSD(T) on a cluster": 0.36, "HSE06-D3(BJ)": 0.21, "rev-vdW-DF2": 0.14, "RPBE": 0.38, "ωB97M-V on a cluster": 0.31}, {"member": "Ga", "note": "It lies at whichever site of one amorphous patch its own search chose, so a difference from another member can be that of their sites.", "r²SCAN+rVV10": 0.36, "CCSD(T) on a cluster": 0.52, "HSE06-D3(BJ)": 0.37, "rev-vdW-DF2": 0.28, "RPBE": 0.54, "ωB97M-V on a cluster": 0.47}, {"member": "In", "note": "It lies at whichever site of one amorphous patch its own search chose, so a difference from another member can be that of their sites.", "r²SCAN+rVV10": 0.21, "CCSD(T) on a cluster": 0.34, "HSE06-D3(BJ)": 0.21, "rev-vdW-DF2": 0.13, "RPBE": 0.47, "ωB97M-V on a cluster": 0.31}], "agreement": {"margin": 0.03, "all methods but CCSD(T) on a cluster and RPBE and ωB97M-V on a cluster": {"on_each_member's_sign": {"agree": 3, "disagree": 0}, "on_each_pair's_order": {"agree": 2, "disagree": 0, "too_close_to_tell": 1}}, "all methods": {"on_each_member's_sign": {"agree": 3, "disagree": 0}, "on_each_pair's_order": {"agree": 2, "disagree": 0, "too_close_to_tell": 1}}, "HSE06-D3(BJ) against r²SCAN+rVV10": {"on_each_member's_sign": {"agree": 3, "disagree": 0}, "on_each_pair's_order": {"agree": 2, "disagree": 0, "too_close_to_tell": 1}, "mean_difference": 0.0, "mean_absolute_difference_as_percent_of_the_mean_size": 2.5, "mean_absolute_difference_in_changes_between_members_as_percent_of_their_mean_size": 13.3}, "rev-vdW-DF2 against r²SCAN+rVV10": {"on_each_member's_sign": {"agree": 3, "disagree": 0}, "on_each_pair's_order": {"agree": 2, "disagree": 0, "too_close_to_tell": 1}, "mean_difference": -0.08, "mean_absolute_difference_as_percent_of_the_mean_size": 30.4, "mean_absolute_difference_in_changes_between_members_as_percent_of_their_mean_size": 0.0}, "CCSD(T) on a cluster against r²SCAN+rVV10": {"on_each_member's_sign": {"agree": 3, "disagree": 0}, "on_each_pair's_order": {"agree": 2, "disagree": 0, "too_close_to_tell": 1}, "mean_difference": 0.143, "mean_absolute_difference_as_percent_of_the_mean_size": 54.4, "mean_absolute_difference_in_changes_between_members_as_percent_of_their_mean_size": 20.0}, "RPBE against r²SCAN+rVV10": {"on_each_member's_sign": {"agree": 3, "disagree": 0}, "on_each_pair's_order": {"agree": 2, "disagree": 0, "too_close_to_tell": 1}, "mean_difference": 0.2, "mean_absolute_difference_as_percent_of_the_mean_size": 75.9, "mean_absolute_difference_in_changes_between_members_as_percent_of_their_mean_size": 66.7}, "ωB97M-V on a cluster against r²SCAN+rVV10": {"on_each_member's_sign": {"agree": 3, "disagree": 0}, "on_each_pair's_order": {"agree": 2, "disagree": 0, "too_close_to_tell": 1}, "mean_difference": 0.1, "mean_absolute_difference_as_percent_of_the_mean_size": 38.0, "mean_absolute_difference_in_changes_between_members_as_percent_of_their_mean_size": 13.3}}}, {"quantity": "the largest rise on the whole way from the reactants to the products, any desorption included, in eV", "methods_and_checks": ["Plane-wave PAW DFT on slabs in VASP 6.6.1, with no zero-point terms. A learned potential proposed the structures, r²SCAN+rVV10 converged them, and any other method is a single point on those. This sort of step missed our check against measurements. Against 4 measured apparent activation energies, of silanes with silica's OH and of water with Al–CH₃, with zero-point terms added, r²SCAN+rVV10 was off by 0.27 eV on average (31% of their mean size), and too low in 2. On the same structures the error was 0.26 eV (30%) in HSE06-D3(BJ), 0.28 eV (33%) in rev-vdW-DF2, 0.48 eV (56%) in RPBE. Of 5 differences over 0.3 eV between those cases, r²SCAN+rVV10 had the right sign in 3, and was off by 0.45 eV (55%) on average. One reference was measured in supercritical CO₂, and one is our slope through two measured rates. No barrier of a metal precursor, or on a nitride, was checked. As a rough test of energies, one molecule's ligand exchanges in r²SCAN+rVV10 released this share of a whole cycle's measured heat, which includes the film's condensation: 72% for Al₂O₃. These checks, and any counts of repeated searches, are from calculations in our DFT code, another code. On our DFT code's structures for 81 cases, VASP's barriers and energies differed from that code's by a mean 0.016 eV in r²SCAN+rVV10 (1.4% of their mean size), by 0.009 eV or less in HSE06-D3(BJ) and RPBE (under 1%), and by 0.031 eV in rev-vdW-DF2 (3%). In the 38 quickest of 64 cases that were repeated whole, r²SCAN+rVV10's values differed by a median 0.013 eV (1%). But three of those searches ended with another path or site, and had values up to fourfold, or 1.5 eV, apart. RPBE has no dispersion term, so can put a state that dispersion binds, as it does a large adsorbed molecule, far too high. The methods' agreement is therefore also counted without it. A value “on a cluster” is a hybrid's on the slab, corrected to the named method on a cluster that is cut from it, and so isn't independent of that hybrid's."], "members": [{"member": "Al (monomer)", "note": "It lies at whichever site of one amorphous patch its own search chose, so a difference from another member can be that of their sites.", "r²SCAN+rVV10": 0.22, "CCSD(T) on a cluster": 0.36, "HSE06-D3(BJ)": 0.21, "rev-vdW-DF2": 0.14, "RPBE": 0.38, "ωB97M-V on a cluster": 0.31}, {"member": "Ga", "note": "It lies at whichever site of one amorphous patch its own search chose, so a difference from another member can be that of their sites.", "r²SCAN+rVV10": 0.36, "CCSD(T) on a cluster": 0.52, "HSE06-D3(BJ)": 0.37, "rev-vdW-DF2": 0.28, "RPBE": 0.6, "ωB97M-V on a cluster": 0.47}, {"member": "In", "note": "It lies at whichever site of one amorphous patch its own search chose, so a difference from another member can be that of their sites.", "r²SCAN+rVV10": 0.21, "CCSD(T) on a cluster": 0.34, "HSE06-D3(BJ)": 0.21, "rev-vdW-DF2": 0.13, "RPBE": 0.47, "ωB97M-V on a cluster": 0.31}], "agreement": {"margin": 0.03, "all methods but CCSD(T) on a cluster and RPBE and ωB97M-V on a cluster": {"on_each_member's_sign": {"agree": 3, "disagree": 0}, "on_each_pair's_order": {"agree": 2, "disagree": 0, "too_close_to_tell": 1}}, "all methods": {"on_each_member's_sign": {"agree": 3, "disagree": 0}, "on_each_pair's_order": {"agree": 2, "disagree": 0, "too_close_to_tell": 1}}, "HSE06-D3(BJ) against r²SCAN+rVV10": {"on_each_member's_sign": {"agree": 3, "disagree": 0}, "on_each_pair's_order": {"agree": 2, "disagree": 0, "too_close_to_tell": 1}, "mean_difference": 0.0, "mean_absolute_difference_as_percent_of_the_mean_size": 2.5, "mean_absolute_difference_in_changes_between_members_as_percent_of_their_mean_size": 13.3}, "rev-vdW-DF2 against r²SCAN+rVV10": {"on_each_member's_sign": {"agree": 3, "disagree": 0}, "on_each_pair's_order": {"agree": 2, "disagree": 0, "too_close_to_tell": 1}, "mean_difference": -0.08, "mean_absolute_difference_as_percent_of_the_mean_size": 30.4, "mean_absolute_difference_in_changes_between_members_as_percent_of_their_mean_size": 0.0}, "CCSD(T) on a cluster against r²SCAN+rVV10": {"on_each_member's_sign": {"agree": 3, "disagree": 0}, "on_each_pair's_order": {"agree": 2, "disagree": 0, "too_close_to_tell": 1}, "mean_difference": 0.143, "mean_absolute_difference_as_percent_of_the_mean_size": 54.4, "mean_absolute_difference_in_changes_between_members_as_percent_of_their_mean_size": 20.0}, "RPBE against r²SCAN+rVV10": {"on_each_member's_sign": {"agree": 3, "disagree": 0}, "on_each_pair's_order": {"agree": 2, "disagree": 0, "too_close_to_tell": 1}, "mean_difference": 0.22, "mean_absolute_difference_as_percent_of_the_mean_size": 83.5, "mean_absolute_difference_in_changes_between_members_as_percent_of_their_mean_size": 66.7}, "ωB97M-V on a cluster against r²SCAN+rVV10": {"on_each_member's_sign": {"agree": 3, "disagree": 0}, "on_each_pair's_order": {"agree": 2, "disagree": 0, "too_close_to_tell": 1}, "mean_difference": 0.1, "mean_absolute_difference_as_percent_of_the_mean_size": 38.0, "mean_absolute_difference_in_changes_between_members_as_percent_of_their_mean_size": 13.3}}}, {"quantity": "the saddle's energy from the gas, in eV", "methods_and_checks": ["Plane-wave PAW DFT on slabs in VASP 6.6.1, with no zero-point terms. A learned potential proposed the structures, r²SCAN+rVV10 converged them, and any other method is a single point on those. This sort of step missed our check against measurements. Against 4 measured apparent activation energies, of silanes with silica's OH and of water with Al–CH₃, with zero-point terms added, r²SCAN+rVV10 was off by 0.27 eV on average (31% of their mean size), and too low in 2. On the same structures the error was 0.26 eV (30%) in HSE06-D3(BJ), 0.28 eV (33%) in rev-vdW-DF2, 0.48 eV (56%) in RPBE. Of 5 differences over 0.3 eV between those cases, r²SCAN+rVV10 had the right sign in 3, and was off by 0.45 eV (55%) on average. One reference was measured in supercritical CO₂, and one is our slope through two measured rates. No barrier of a metal precursor, or on a nitride, was checked. As a rough test of energies, one molecule's ligand exchanges in r²SCAN+rVV10 released this share of a whole cycle's measured heat, which includes the film's condensation: 72% for Al₂O₃. These checks, and any counts of repeated searches, are from calculations in our DFT code, another code. On our DFT code's structures for 81 cases, VASP's barriers and energies differed from that code's by a mean 0.016 eV in r²SCAN+rVV10 (1.4% of their mean size), by 0.009 eV or less in HSE06-D3(BJ) and RPBE (under 1%), and by 0.031 eV in rev-vdW-DF2 (3%). In the 38 quickest of 64 cases that were repeated whole, r²SCAN+rVV10's values differed by a median 0.013 eV (1%). But three of those searches ended with another path or site, and had values up to fourfold, or 1.5 eV, apart. RPBE has no dispersion term, so can put a state that dispersion binds, as it does a large adsorbed molecule, far too high. The methods' agreement is therefore also counted without it. A value “on a cluster” is a hybrid's on the slab, corrected to the named method on a cluster that is cut from it, and so isn't independent of that hybrid's."], "members": [{"member": "Al (monomer)", "note": "It lies at whichever site of one amorphous patch its own search chose, so a difference from another member can be that of their sites.", "r²SCAN+rVV10": -0.94, "CCSD(T) on a cluster": -0.77, "HSE06-D3(BJ)": -0.88, "rev-vdW-DF2": -0.84, "RPBE": 0.14, "ωB97M-V on a cluster": -0.8}, {"member": "Ga", "note": "It lies at whichever site of one amorphous patch its own search chose, so a difference from another member can be that of their sites.", "r²SCAN+rVV10": -0.45, "CCSD(T) on a cluster": -0.27, "HSE06-D3(BJ)": -0.38, "rev-vdW-DF2": -0.38, "RPBE": 0.6, "ωB97M-V on a cluster": -0.3}, {"member": "In", "note": "It lies at whichever site of one amorphous patch its own search chose, so a difference from another member can be that of their sites.", "r²SCAN+rVV10": -0.63, "CCSD(T) on a cluster": -0.49, "HSE06-D3(BJ)": -0.58, "rev-vdW-DF2": -0.55, "RPBE": 0.48, "ωB97M-V on a cluster": -0.52}], "agreement": {"margin": 0.03, "all methods but CCSD(T) on a cluster and RPBE and ωB97M-V on a cluster": {"on_each_member's_sign": {"agree": 3, "disagree": 0}, "on_each_pair's_order": {"agree": 3, "disagree": 0}}, "all methods": {"on_each_member's_sign": {"agree": 0, "disagree": 3}, "on_each_pair's_order": {"agree": 3, "disagree": 0}}, "HSE06-D3(BJ) against r²SCAN+rVV10": {"on_each_member's_sign": {"agree": 3, "disagree": 0}, "on_each_pair's_order": {"agree": 3, "disagree": 0}, "mean_difference": 0.06, "mean_absolute_difference_as_percent_of_the_mean_size": 8.9, "mean_absolute_difference_in_changes_between_members_as_percent_of_their_mean_size": 4.1}, "rev-vdW-DF2 against r²SCAN+rVV10": {"on_each_member's_sign": {"agree": 3, "disagree": 0}, "on_each_pair's_order": {"agree": 3, "disagree": 0}, "mean_difference": 0.0833, "mean_absolute_difference_as_percent_of_the_mean_size": 12.4, "mean_absolute_difference_in_changes_between_members_as_percent_of_their_mean_size": 6.1}, "CCSD(T) on a cluster against r²SCAN+rVV10": {"on_each_member's_sign": {"agree": 3, "disagree": 0}, "on_each_pair's_order": {"agree": 3, "disagree": 0}, "mean_difference": 0.163, "mean_absolute_difference_as_percent_of_the_mean_size": 24.3, "mean_absolute_difference_in_changes_between_members_as_percent_of_their_mean_size": 8.2}, "RPBE against r²SCAN+rVV10": {"on_each_member's_sign": {"agree": 0, "disagree": 3}, "on_each_pair's_order": {"agree": 3, "disagree": 0}, "mean_difference": 1.08, "mean_absolute_difference_as_percent_of_the_mean_size": 160.4, "mean_absolute_difference_in_changes_between_members_as_percent_of_their_mean_size": 12.2}, "ωB97M-V on a cluster against r²SCAN+rVV10": {"on_each_member's_sign": {"agree": 3, "disagree": 0}, "on_each_pair's_order": {"agree": 3, "disagree": 0}, "mean_difference": 0.133, "mean_absolute_difference_as_percent_of_the_mean_size": 19.8, "mean_absolute_difference_in_changes_between_members_as_percent_of_their_mean_size": 8.2}}}, {"quantity": "the adsorption energy, in eV", "methods_and_checks": ["Plane-wave PAW DFT on slabs in VASP 6.6.1, with no zero-point terms. A learned potential proposed the structures, r²SCAN+rVV10 converged them, and any other method is a single point on those. This sort of step missed our check against measurements. Against 4 measured apparent activation energies, of silanes with silica's OH and of water with Al–CH₃, with zero-point terms added, r²SCAN+rVV10 was off by 0.27 eV on average (31% of their mean size), and too low in 2. On the same structures the error was 0.26 eV (30%) in HSE06-D3(BJ), 0.28 eV (33%) in rev-vdW-DF2, 0.48 eV (56%) in RPBE. Of 5 differences over 0.3 eV between those cases, r²SCAN+rVV10 had the right sign in 3, and was off by 0.45 eV (55%) on average. One reference was measured in supercritical CO₂, and one is our slope through two measured rates. No barrier of a metal precursor, or on a nitride, was checked. As a rough test of energies, one molecule's ligand exchanges in r²SCAN+rVV10 released this share of a whole cycle's measured heat, which includes the film's condensation: 72% for Al₂O₃. These checks, and any counts of repeated searches, are from calculations in our DFT code, another code. On our DFT code's structures for 81 cases, VASP's barriers and energies differed from that code's by a mean 0.016 eV in r²SCAN+rVV10 (1.4% of their mean size), by 0.009 eV or less in HSE06-D3(BJ) and RPBE (under 1%), and by 0.031 eV in rev-vdW-DF2 (3%). In the 38 quickest of 64 cases that were repeated whole, r²SCAN+rVV10's values differed by a median 0.013 eV (1%). But three of those searches ended with another path or site, and had values up to fourfold, or 1.5 eV, apart. RPBE has no dispersion term, so can put a state that dispersion binds, as it does a large adsorbed molecule, far too high. The methods' agreement is therefore also counted without it. A value “on a cluster” is a hybrid's on the slab, corrected to the named method on a cluster that is cut from it, and so isn't independent of that hybrid's."], "members": [{"member": "Al (monomer)", "note": "It lies at whichever site of one amorphous patch its own search chose, so a difference from another member can be that of their sites.", "r²SCAN+rVV10": -1.17, "CCSD(T) on a cluster": -1.13, "HSE06-D3(BJ)": -1.1, "rev-vdW-DF2": -0.98, "RPBE": -0.24, "ωB97M-V on a cluster": -1.11}, {"member": "Ga", "note": "It lies at whichever site of one amorphous patch its own search chose, so a difference from another member can be that of their sites.", "r²SCAN+rVV10": -0.81, "CCSD(T) on a cluster": -0.79, "HSE06-D3(BJ)": -0.75, "rev-vdW-DF2": -0.65, "RPBE": 0.06, "ωB97M-V on a cluster": -0.78}, {"member": "In", "note": "It lies at whichever site of one amorphous patch its own search chose, so a difference from another member can be that of their sites.", "r²SCAN+rVV10": -0.84, "CCSD(T) on a cluster": -0.84, "HSE06-D3(BJ)": -0.8, "rev-vdW-DF2": -0.68, "RPBE": 0.01, "ωB97M-V on a cluster": -0.83}], "agreement": {"margin": 0.03, "all methods but CCSD(T) on a cluster and RPBE and ωB97M-V on a cluster": {"on_each_member's_sign": {"agree": 3, "disagree": 0}, "on_each_pair's_order": {"agree": 2, "disagree": 0, "too_close_to_tell": 1}}, "all methods": {"on_each_member's_sign": {"agree": 1, "disagree": 1, "too_close_to_tell": 1}, "on_each_pair's_order": {"agree": 2, "disagree": 0, "too_close_to_tell": 1}}, "HSE06-D3(BJ) against r²SCAN+rVV10": {"on_each_member's_sign": {"agree": 3, "disagree": 0}, "on_each_pair's_order": {"agree": 2, "disagree": 0, "too_close_to_tell": 1}, "mean_difference": 0.0567, "mean_absolute_difference_as_percent_of_the_mean_size": 6.0, "mean_absolute_difference_in_changes_between_members_as_percent_of_their_mean_size": 8.3}, "rev-vdW-DF2 against r²SCAN+rVV10": {"on_each_member's_sign": {"agree": 3, "disagree": 0}, "on_each_pair's_order": {"agree": 2, "disagree": 0, "too_close_to_tell": 1}, "mean_difference": 0.17, "mean_absolute_difference_as_percent_of_the_mean_size": 18.1, "mean_absolute_difference_in_changes_between_members_as_percent_of_their_mean_size": 8.3}, "CCSD(T) on a cluster against r²SCAN+rVV10": {"on_each_member's_sign": {"agree": 3, "disagree": 0}, "on_each_pair's_order": {"agree": 2, "disagree": 0, "too_close_to_tell": 1}, "mean_difference": 0.02, "mean_absolute_difference_as_percent_of_the_mean_size": 2.1, "mean_absolute_difference_in_changes_between_members_as_percent_of_their_mean_size": 11.1}, "RPBE against r²SCAN+rVV10": {"on_each_member's_sign": {"agree": 1, "disagree": 1, "too_close_to_tell": 1}, "on_each_pair's_order": {"agree": 2, "disagree": 0, "too_close_to_tell": 1}, "mean_difference": 0.883, "mean_absolute_difference_as_percent_of_the_mean_size": 94.0, "mean_absolute_difference_in_changes_between_members_as_percent_of_their_mean_size": 22.2}, "ωB97M-V on a cluster against r²SCAN+rVV10": {"on_each_member's_sign": {"agree": 3, "disagree": 0}, "on_each_pair's_order": {"agree": 2, "disagree": 0, "too_close_to_tell": 1}, "mean_difference": 0.0333, "mean_absolute_difference_as_percent_of_the_mean_size": 3.5, "mean_absolute_difference_in_changes_between_members_as_percent_of_their_mean_size": 13.9}}}, {"quantity": "the reaction energy, in eV", "methods_and_checks": ["Plane-wave PAW DFT on slabs in VASP 6.6.1, with no zero-point terms. A learned potential proposed the structures, r²SCAN+rVV10 converged them, and any other method is a single point on those. This sort of step missed our check against measurements. Against 4 measured apparent activation energies, of silanes with silica's OH and of water with Al–CH₃, with zero-point terms added, r²SCAN+rVV10 was off by 0.27 eV on average (31% of their mean size), and too low in 2. On the same structures the error was 0.26 eV (30%) in HSE06-D3(BJ), 0.28 eV (33%) in rev-vdW-DF2, 0.48 eV (56%) in RPBE. Of 5 differences over 0.3 eV between those cases, r²SCAN+rVV10 had the right sign in 3, and was off by 0.45 eV (55%) on average. One reference was measured in supercritical CO₂, and one is our slope through two measured rates. No barrier of a metal precursor, or on a nitride, was checked. As a rough test of energies, one molecule's ligand exchanges in r²SCAN+rVV10 released this share of a whole cycle's measured heat, which includes the film's condensation: 72% for Al₂O₃. These checks, and any counts of repeated searches, are from calculations in our DFT code, another code. On our DFT code's structures for 81 cases, VASP's barriers and energies differed from that code's by a mean 0.016 eV in r²SCAN+rVV10 (1.4% of their mean size), by 0.009 eV or less in HSE06-D3(BJ) and RPBE (under 1%), and by 0.031 eV in rev-vdW-DF2 (3%). In the 38 quickest of 64 cases that were repeated whole, r²SCAN+rVV10's values differed by a median 0.013 eV (1%). But three of those searches ended with another path or site, and had values up to fourfold, or 1.5 eV, apart. RPBE has no dispersion term, so can put a state that dispersion binds, as it does a large adsorbed molecule, far too high. The methods' agreement is therefore also counted without it. A value “on a cluster” is a hybrid's on the slab, corrected to the named method on a cluster that is cut from it, and so isn't independent of that hybrid's."], "members": [{"member": "Al (monomer)", "note": "It lies at whichever site of one amorphous patch its own search chose, so a difference from another member can be that of their sites.", "r²SCAN+rVV10": -2.75, "HSE06-D3(BJ)": -2.64, "rev-vdW-DF2": -2.55, "RPBE": -2.1}, {"member": "Ga", "note": "In RPBE another of its products lies lower. It lies at whichever site of one amorphous patch its own search chose, so a difference from another member can be that of their sites.", "r²SCAN+rVV10": -1.82, "HSE06-D3(BJ)": -1.76, "rev-vdW-DF2": -1.69, "RPBE": -1.1}, {"member": "In", "note": "It lies at whichever site of one amorphous patch its own search chose, so a difference from another member can be that of their sites.", "r²SCAN+rVV10": -1.94, "CCSD(T) on a cluster": -1.95, "HSE06-D3(BJ)": -1.87, "rev-vdW-DF2": -1.86, "RPBE": -1.32, "ωB97M-V on a cluster": -1.92}], "agreement": {"margin": 0.03, "all methods but RPBE and CCSD(T) on a cluster and ωB97M-V on a cluster": {"on_each_member's_sign": {"agree": 3, "disagree": 0}, "on_each_pair's_order": {"agree": 3, "disagree": 0}}, "all methods": {"on_each_member's_sign": {"agree": 3, "disagree": 0}, "on_each_pair's_order": {"agree": 3, "disagree": 0}}, "HSE06-D3(BJ) against r²SCAN+rVV10": {"on_each_member's_sign": {"agree": 3, "disagree": 0}, "on_each_pair's_order": {"agree": 3, "disagree": 0}, "mean_difference": 0.08, "mean_absolute_difference_as_percent_of_the_mean_size": 3.7, "mean_absolute_difference_in_changes_between_members_as_percent_of_their_mean_size": 5.4}, "rev-vdW-DF2 against r²SCAN+rVV10": {"on_each_member's_sign": {"agree": 3, "disagree": 0}, "on_each_pair's_order": {"agree": 3, "disagree": 0}, "mean_difference": 0.137, "mean_absolute_difference_as_percent_of_the_mean_size": 6.3, "mean_absolute_difference_in_changes_between_members_as_percent_of_their_mean_size": 12.9}, "RPBE against r²SCAN+rVV10": {"on_each_member's_sign": {"agree": 3, "disagree": 0}, "on_each_pair's_order": {"agree": 3, "disagree": 0}, "mean_difference": 0.663, "mean_absolute_difference_as_percent_of_the_mean_size": 30.6, "mean_absolute_difference_in_changes_between_members_as_percent_of_their_mean_size": 10.8}}}]}